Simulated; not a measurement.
{"formula": "Sc5Ni3", "space_group": "P6_3/mcm", "property": "electric field gradients and quadrupole couplings", "method": {"name": "r²SCAN", "program": "our DFT code", "known_error": "In our tests on 74 crystals, 83 quadrupole couplings of various elements lay typically 10% from the measured ones, and within 25% four times in five, though small ones can be far off."}, "notes": ["The gradients are for atoms at rest. Vzz is the tensor's principal value of largest size. A coupling is the size of eQVzz/h, for the isotope's tabulated quadrupole moment Q (Stone, IAEA, INDC(NDS)-0833, 2021). A site's number counts its element's sites in the structure's order.", "The gradient at Ni is less sure than the known error says. In our repeats of gradients over 0.3 × 10²¹ V/m² that passed our other checks, our DFT code's and VASP's sizes differed by over a quarter at 17 of 48 sites of Ni and 12 of 44 of Ir, against 4% of all others."], "caution": "Some of these results are doubtful; see the notes after them.", "structure": {"cell": {"a": 7.724, "c": 5.546}, "sites": [["Sc", "4d", "1/3", "2/3", 0], ["Sc", "6g", 0.2444, 0, 0.25], ["Ni", "6g", 0.5964, 0, 0.25]], "relaxed_in": "r²SCAN", "starting_structure": "a calculated one from the Alexandria database"}, "values": {"sites": {"Sc1": {"Vzz_1e21_V_per_m2": 3.46, "asymmetry": 0.0, "Vzz_axis": "along c (towards a neighbouring Sc)", "isotope": "45Sc", "quadrupole_coupling_size_MHz": 18.4, "highest_NQR_line_MHz": 3.95}, "Sc2": {"Vzz_1e21_V_per_m2": -1.2, "asymmetry": 0.29, "Vzz_axis": "at right angles to c (towards a neighbouring Ni)", "isotope": "45Sc", "quadrupole_coupling_size_MHz": 6.4, "highest_NQR_line_MHz": 1.36}, "Ni": {"Vzz_1e21_V_per_m2": -1.53, "asymmetry": 0.95, "isotope": "61Ni", "quadrupole_coupling_size_MHz": 6.0, "highest_NQR_line_MHz": 3.42}}}, "ground_state": {"method": "r²SCAN", "program": "our DFT code", "energy_above_hull_meV_per_atom": 58, "magnetic_order": "none"}, "notes_on_the_results": {"notes": ["At Ni, a coarser mesh of k-points may change the gradient by up to a quarter, or by 0.04 × 10²¹ V/m² where it is small.", "Where the asymmetry is near 1, Vzz's sign and axis say little."]}, "run_times": {"this_property": ["Our DFT code, r²SCAN single point with electric field gradients (16 atoms, 972 k-points): 33 s on 16 vCPUs (Intel Xeon).", "Our DFT code, r²SCAN single point with electric field gradients (16 atoms, 441 k-points): 53 s on 4 vCPUs (Intel Xeon).", "Together these used 12 vCPU-minutes."]}}